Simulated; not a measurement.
{"formula": "C6H4KN3O3S", "space_group": "P2_12_12_1", "property": "refractive index and optical absorption", "method": {"name": "r²SCAN+rVV10 by independent particles, moved to HSE06's gap, without excitons, local fields, phonons or spin–orbit coupling", "program": "dft", "known_error": "In our tests on 54 crystals with direct gaps over 1.2 eV, it missed the refractive index measured below the gap by 3% on average, while Abbe numbers were about a quarter too high, and absorption near the edge was often only half the measured."}, "notes": ["Local fields, which are strong in a molecule or a molecular ion, would lower the index most along its bonds, and can halve the birefringence, though they hardly changed a carbonate's.", "Coordinates of k are in the reciprocal axes of the conventional cell.", "The remaining notes are on the crystal's structure and ground state.", "The gap in r²SCAN+rVV10 is typically 20 to 30% too narrow, by our tests."], "structure": {"cell": {"a": 5.38, "b": 7.858, "c": 19.03}, "sites": [["K", "4a", 0.0093, 0.1745, 0.2321], ["C", "4a", 0.0596, 0.5358, 0.4512], ["C", "4a", 0.0687, 0.0471, 0.9275], ["C", "4a", 0.1023, 0.5866, 0.52], ["C", "4a", 0.1565, 0.9455, 0.0648], ["C", "4a", 0.171, 0.0924, 0.5124], ["C", "4a", 0.2146, 0.0412, 0.4437], ["O", "4a", 0.0187, 0.795, 0.6597], ["O", "4a", 0.2173, 0.053, 0.7981], ["O", "4a", 0.2291, 0.5256, 0.6791], ["N", "4a", 0.0953, 0.6789, 0.8274], ["N", "4a", 0.094, 0.1436, 0.6518], ["N", "4a", 0.1913, 0.8947, 0.1357], ["H", "4a", 0.0034, 0.1627, 0.5249], ["H", "4a", 0.0805, 0.0687, 0.4028], ["H", "4a", 0.1933, 0.5668, 0.4105], ["H", "4a", 0.2691, 0.6577, 0.5326], ["S", "4a", 0.0047, 0.1092, 0.8397]], "relaxed_in": "r²SCAN+rVV10", "starting_structure": "a measured one from the Crystallography Open Database"}, "values": {"refractive_index_at_long_wavelengths": 1.81, "electronic_permittivity": 3.26, "refractive_index_at_589_nm": 1.86, "refractive_index_at_589_nm_by_polarisation": {"along a": 1.95, "along b": 1.66, "along c": 1.94}, "birefringence_at_long_wavelengths": 0.268, "birefringence_at_589_nm": 0.295, "abbe_number": 22, "onset_of_direct_absorption_at_1_per_μm_eV": 4.54, "onset_above_band_gap_eV": 0.12, "onset_of_direct_absorption_at_10_per_μm_eV": 4.72, "direct_absorption_at_589_nm_per_μm": 0, "efficiency_of_an_ideal_solar_cell_0.5_μm_thick_by_direct_absorption_percent": 0.0}, "ground_state": {"method": "r²SCAN+rVV10", "program": "dft", "energy_above_hull_meV_per_atom": 306, "magnetic_order": "none"}, "notes_on_the_results": {"notes": ["Every transition is moved up by 0.90 eV, which makes the least direct gap 4.54 eV, as in HSE06. The band gap in HSE06 is 4.42 eV, and without phonons nothing is absorbed between the two.", "The transition across r²SCAN+rVV10's least direct gap, at the zone-boundary point k = (0.5, 0.5, 0), is weak: its Kane energy 2|p|²/m is 0.37 eV, as a mean over polarisations (0.04 along a, 0.04 along b and 1.0 along c). Several states lie at each end, and the Kane energy is summed over those at one end. The first transition at that point whose mean Kane energy is 1 eV or more lies 0.25 eV higher.", "The polarisations' onsets lie close together: their spread, from where one reaches 1 per μm to where all do, is 0.04 eV.", "Up to 12 eV, the mean ε₂, smoothed by 0.1 eV, has 6 peaks, of which the lowest in energy and the most prominent are 6.7 at 4.9 eV, 3.4 at 5.6 eV, 4.4 at 6.4 eV and 2.2 at 8.0 eV.", "The onsets share the error of HSE06's gap. In our tests on crystals other than halides to which it gave 4 to 6 eV, HSE06 missed 14 measured band gaps by 0.4 eV on average, nearly always too narrow, and 28 edges of absorption by as much, either way."]}, "run_times": {"this_property": ["HSE06 single point with band energies (72 atoms, 8 k-points, bands at 4 k-points): 44 s on 32 vCPUs (AMD EPYC).", "r²SCAN+rVV10 single point with independent-particle optics (72 atoms, 24 k-points, 12-point k-mesh for the optics, 338 bands, k·p interpolation between the k-points): 58 s on 16 vCPUs (AMD EPYC).", "r²SCAN+rVV10 single point with independent-particle optics (72 atoms, 24 k-points, 1 k-point for the optics, 113 empty bands): 57 s on 16 vCPUs (AMD EPYC).", "Together these used 54 vCPU-minutes."]}}